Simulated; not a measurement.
{"formula": "SrCO3", "space_group": "P2_1/m", "property": "spin–orbit splittings at the band edges", "method": {"name": "r²SCAN with spin–orbit coupling", "program": "dft", "known_error": "In our tests on 11 semiconductors with no atom heavier than tellurium, r²SCAN's split-off energies were typically 5% under the measured ones (in Carrier and Wei, arXiv:cond-mat/0403409), while its gaps are usually too narrow, and its spin splittings have had only one test against measurement (Sakano et al., arXiv:1205.3005)."}, "notes": ["The bands, and so the gap, were made self-consistent with spin–orbit coupling, with no atom moved.", "The crystal has an inversion, which with time reversal keeps every level twofold, so no band's spins are split.", "Coordinates of k are in the reciprocal axes of the conventional cell.", "The remaining notes are on the crystal's structure and ground state.", "The gap in r²SCAN is typically 20 to 30% too narrow, by our tests."], "values": {"r²SCAN_gap_without_the_coupling_eV": 5.24, "r²SCAN_gap_with_the_coupling_eV": 5.24, "valence_top_at": "zone-boundary point k = (0.5, 0, 0)", "conduction_bottom_at": "near k = (0.31, 0, −0.36)", "valence_spin_splitting_meV": 0, "valence_spin_splitting_coefficient_α_eV_Å": 0, "conduction_spin_splitting_meV": 0, "conduction_spin_splitting_coefficient_α_eV_Å": 0}, "structure": {"cell": {"a": 4.298, "b": 5.081, "c": 6.419, "beta": 108.22}, "sites": [["Sr", "2e", 0.1082, 0.25, 0.2723], ["C", "2e", 0.5013, 0.25, 0.746], ["O", "2e", 0.8029, 0.25, 0.8683], ["O", "4f", 0.3554, 0.0307, 0.6785]], "relaxed_in": "r²SCAN", "starting_structure": "a guess, made by putting other elements into another crystal's structure, and relaxing or resizing it with learned potentials"}, "ground_state": {"method": "r²SCAN", "program": "dft", "energy_above_hull_meV_per_atom": 18, "magnetic_order": "none"}, "notes_on_the_results": {"notes": ["Without the coupling, neither edge is a threefold level that lies clear of the other bands, so no split-off energy is given.", "The remaining notes are on the crystal's structure and ground state.", "The crystal's relaxation began in space group P-1 with 10 atoms in the primitive cell, and ended within 0.03 Å of the higher symmetry of space group P2_1/m.", "The crystal lies 18 meV per atom above another structure of this formula, a measured one (COD 9008198) in space group Pnma."]}, "run_times": {"this_property": ["r²SCAN+SOC single point with band energies (10 atoms, 72 k-points, with a search for the band edges over many further k-points): 8 s on 16 vCPUs (AMD EPYC)."]}}